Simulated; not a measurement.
{"formula": "Bi3SbTe6", "space_group": "R-3m", "property": "core-level shift in X-ray photoemission", "of": {"line": "Sb 3d", "reference": "antimony, in space group 166"}, "method": {"name": "r²SCAN without spin–orbit coupling, with a core electron taken out of one atom in a supercell of 80 atoms, and the valence electrons relaxed (ΔSCF). Our own script subtracts the reference crystal's result", "program": "VASP 6.6.1, with our DFT code and pydefect 0.10.1 for a charged supercell's images", "known_error": "In our tests on 31 lines of mostly covalent crystals with a gap and no oxygen or halogen, it missed the measured shifts by 0.3 eV on average, usually too high, and by about 0.9 in diamond, AlN and ZnS, while in ionic oxides most shifts were about 1 eV too high."}, "notes": ["The hole leaves the supercell charged. The screening part includes a correction of +0.06 eV for its periodic images, with the electrons' permittivity of 19.3 to 30.3 that our DFT code gives in r²SCAN.", "Counted from the valence band's top, as the known error's measurements of such crystals are too, a shift tells as much of that top as of the atom's charge. Counted from the Fermi level, as most spectra are, the line would lie higher by up to that top's real distance from the conduction band. The top is r²SCAN's, whose error differs between kinds of state, so a small shift between two crystals with unlike tops may be the functional's.", "If the valence band's top is mainly of the p states of Te, spin–orbit coupling would raise it, and the shift with it, by tenths of an eV.", "A positive shift is a higher binding energy than the reference's. The initial-state part is from the level's depth in the ground state, and the screening part is positive where the hole is screened less well than in the reference. Satellites, vibrations and surfaces are left out.", "The level's depth is from the crystal's own cell, and the screening part from two runs of the supercell with the same settings, with the hole and without. There the hole's atom is a species of its own, and the others may have softer PAW files.", "The reference was calculated at its measured structure.", "The remaining notes are on the crystal's structure and ground state.", "The ground state's band edges weren't searched for again with spin–orbit coupling, so its gap with that may be too wide. The ground state's two gaps alone don't show whether spin–orbit coupling has inverted the bands.", "Without spin–orbit coupling, the gap in r²SCAN+rVV10 of a compound of Pb, Bi or Po can be far wider than the real one, as it is in PbTe and Bi₂Te₃.", "With spin–orbit coupling a gap in r²SCAN+rVV10 is usually too narrow, unless the bands are inverted, so it needn't be nearer the real one than the gap without."], "values": {"binding_energy_from_the_valence_band_top_eV": 528.54, "binding_energy_shift_eV": 0.34, "initial_state_part_eV": 0.05, "screening_part_eV": 0.3, "counted_from": "the valence band's top", "reference_counted_from": "the Fermi level"}, "structure": {"cell": {"a": 8.737, "c": 31.327}, "sites": [["Bi", "18h", 0.1659, 0.8341, 0.7316], ["Sb", "6c", 0, 0, 0.3972], ["Te", "3a", 0, 0, 0], ["Te", "6c", 0, 0, 0.2126], ["Te", "9e", 0.5, 0, 0], ["Te", "18h", 0.162, 0.838, 0.5481]], "relaxed_in": "r²SCAN+rVV10", "starting_structure": "an ordered model of a disordered alloy, made by putting other elements into a structure from the Materials Project or the Crystallography Open Database and relaxing it with the learned potential PET-OMat"}, "ground_state": {"method": "r²SCAN+rVV10", "program": "our DFT code", "energy_above_hull_meV_per_atom": 0, "magnetic_order": "none"}, "run_times": {"this_property": ["Our DFT code, r²SCAN DFPT permittivity and Born charges with their ground state (20 atoms, 4×4×4 k-mesh, further k-points of its own for the field's response): 7.1 min on 16 vCPUs (AMD EPYC).", "pydefect, image-charge correction: 2 s on 4 vCPUs (AMD EPYC).", "Its runs, timed or not, include those on its reference."]}}